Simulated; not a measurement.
{"material": "amorphous Si₈₇B₁₃ oxynitride with 57% N", "nominal_atomic_percent": {"B": 5.19, "N": 34.25, "O": 25.84, "Si": 34.72}, "how_its_cells_were_made": "The learned potential PET-MAD-S 1.6 cooled 6 melts of about 100 atoms (starting temperature 3700 to 4500 K) at 100 to 120 K/ps, with its pressure corrected to DFT's, to 45% of their starting temperature, and then to 300 K in a few ps. VASP, in r²SCAN+rVV10 without spin, then relaxed each glass's atoms and volume at 0 K. Springs kept the hot anions from pairing. So fast a quench leaves more disorder than a real glass has, and the composition may really crystallise or unmix.", "cell": "Number 4 of 6. One cell's values scatter about the glass's.", "atoms_in_the_cell": {"B": 5, "N": 35, "O": 27, "Si": 36}, "structure": {"method": "A learned potential's quench, last relaxed in r²SCAN+rVV10 by our DFT code.", "cubic_cell_side_angstrom": 10.986, "positions_angstrom": {"B": [[7.83, 10.87, 3.09], [1.27, 7.1, 9.02], [6.11, 3.95, 1.64], [7.15, 4.68, 10.52], [8.15, 5.39, 4.87]], "N": [[3.24, 4.55, 2.57], [9.74, 9.74, 0.21], [2.92, 0.93, 9.07], [9.48, 3.68, 7.91], [0.57, 9.98, 8.82], [2.41, 10.58, 4.29], [1.79, 2.93, 1.1], [5.84, 4.62, 2.86], [1.95, 5.94, 8.54], [6.05, 4.81, 0.43], [9.38, 7.94, 8.82], [6.81, 5.1, 5.23], [10.58, 5.96, 6.72], [2.22, 0.15, 1.42], [0.52, 3.49, 6.46], [0.15, 1.15, 4.72], [0.72, 7.63, 10.2], [6.44, 10.97, 3.39], [8.09, 0.66, 0.13], [0.88, 7.77, 7.61], [4.18, 9.7, 10.55], [7.44, 6.84, 7.13], [10.48, 1.37, 1.75], [10.7, 10.14, 3.28], [6.41, 2.49, 1.61], [0.33, 1.02, 10.53], [4.81, 10.69, 5.73], [7.8, 5.63, 9.62], [3.3, 4.83, 10.69], [4.09, 1.68, 3.19], [6.66, 4.05, 7.7], [2.55, 1.47, 6.31], [7.63, 3.29, 10.23], [10.63, 7.65, 1.84], [4.25, 3.97, 4.97]], "O": [[4.29, 6.54, 4.21], [5.47, 1.26, 10.42], [9.14, 4.41, 5.04], [0.39, 1.47, 8.03], [4.12, 9.93, 2.31], [1.83, 2.99, 4.15], [6.63, 9.13, 0.48], [0.46, 9.76, 5.97], [4.81, 5.95, 6.78], [3.2, 3.59, 8.13], [5.4, 10.59, 8.48], [8.45, 6.69, 4.59], [6.43, 2.44, 4.33], [2.28, 8.31, 1.15], [6.75, 8.39, 9.18], [4.96, 1.82, 7.44], [8.37, 9.8, 2.24], [4.93, 7.09, 10.16], [1.31, 5.74, 1.13], [2.32, 5.9, 5.77], [6.96, 8.86, 5.03], [9.32, 8.43, 6.21], [2.74, 9.82, 7.01], [4.45, 6.63, 1.53], [0.97, 3.68, 9.33], [7.07, 0.18, 6.31], [8.63, 0.83, 3.57]], "Si": [[7.78, 7.16, 8.82], [6.38, 5.42, 6.86], [1.23, 9.42, 7.34], [3.9, 5.59, 5.5], [10.54, 8.85, 9.77], [0.08, 3.05, 8.12], [10.08, 7.5, 7.3], [0.73, 10.49, 4.57], [3.37, 2.03, 7.73], [7.96, 4.04, 8.67], [5.91, 3.96, 4.45], [10.23, 0.86, 3.32], [2.31, 4.45, 1.15], [1.14, 1.49, 1.01], [4.47, 5.7, 2.84], [9.85, 0.68, 0.31], [3.33, 3.24, 3.65], [6.85, 1.96, 0.02], [1.16, 0.58, 9.16], [1.29, 6.14, 6.96], [5.65, 0.4, 7.09], [10.03, 4.38, 6.38], [4.43, 0.2, 9.69], [7.92, 7.75, 5.72], [4.67, 5.8, 0.12], [2.43, 4.47, 9.27], [5.55, 8.59, 10.28], [0.98, 7.29, 0.93], [3.14, 9.66, 1.0], [3.21, 0.21, 2.86], [6.31, 10.36, 5.02], [1.23, 2.28, 5.47], [10.13, 9.14, 2.06], [3.15, 10.88, 5.79], [5.84, 1.62, 3.05], [7.97, 9.98, 0.56]]}}, "density": {"method": "The volume that VASP's r²SCAN+rVV10 gave after the learned potential's quench.", "known_error": "It was 4% from the measured density (root mean square) in 45 oxide glasses and dense films.", "g_per_cm3": 2.49}, "thermal_conductivity": {"method": "Calculated by the harmonic theory of Allen and Feldman, in r²SCAN+rVV10 without spin, by our plane-wave PAW DFT code. That relaxed the cell's atoms again at its volume, to 0.003 eV/Å, and found its force constants by perturbation theory, at 500 eV and Γ. They were interpolated to 4×4×4 wavevectors, with the long-ranged forces of the Born charges. A mode's diffusivity sums its couplings to the others by the heat flux, and we gave that sum's delta function a Gaussian's standard deviation of 1.8 meV, which is four spacings of the lower half of the modes. The modes have Bose–Einstein statistics, and the structure is frozen at every temperature. Anharmonicity, the long free paths of sound waves, any electrons' heat and a film's interfaces are left out.", "known_error": "It usually reads low, and it failed its check on films. For about 55 bulk oxide glasses at room temperature, it gave a median 0.8 of the measured value, and 0.65 to 1.1 for eight in ten. About a quarter of those were measured as diffusivities, which we multiplied by our own heat capacities. For 19 oxide and nitride films the median was 0.8 too, but that range was 0.5 to 1.6, and it predicted the changes between one laboratory's films no better than assuming none. In–Zn and In–Ga–Zn oxides read 0.45 to 0.75, and no oxide of Hf or Zr could be checked. Other temperatures are nearly unchecked, and the cold values can be much lower still, as Si₃N₄'s was at 100 K.", "at_300_k_w_per_m_k": 1.0, "along_x_y_and_z_at_300_k_w_per_m_k": [1.0, 1.02, 0.985], "by_temperature_w_per_m_k": {"100 K": 0.405, "150 K": 0.619, "200 K": 0.783, "250 K": 0.908, "300 K": 1.0, "400 K": 1.14, "500 K": 1.22, "600 K": 1.28}}, "dielectric_response": {"method": "Perturbation theory in r²SCAN+rVV10 by our DFT code, on a shifted 2×2×2 mesh, with the ions' part from the harmonic modes at Γ. One soft mode can dominate that part in a cell.", "known_error": "These weren't themselves checked against measurements. In 356 oxide cells both constants were a median 2% above those of a method in VASP, whose static constant erred by about 25% against measured oxides. That one was 1.6 to 1.8 times too high for five of nine films with much La or Zr, and only 0.4 to 0.6 of the four highest measured constants, those of Nb₂O₅, SrTa₂O₆, LaLuO₃ and a bismuth borate.", "electronic_dielectric_constant": 2.98, "static_dielectric_constant": 5.49, "mean_born_charges_e": {"B": 1.98, "N": -2.15, "O": -1.78, "Si": 3.15}}, "run_times": ["r²SCAN+rVV10 relaxation, perturbation theory with a field and Allen–Feldman sums in our DFT code (103 atoms): 374 s on 16 vCPUs (AMD EPYC)."]}